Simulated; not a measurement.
{"formula": "K3CuPd2F9", "space_group": "C2/m", "property": "Bader charges", "method": {"name": "r²SCAN+U (U = 3 eV on Cu), with Bader's analysis of the density", "program": "our DFT code", "known_error": "In our tests on over 100 crystals, our DFT code's and VASP's mean charges of an element differed by 0.01 e in the median, and by about 0.3 e at most, in perchlorates, where our DFT code's match a calculation with all the electrons."}, "notes": ["A Bader charge is not an oxidation state: in a salt it's usually smaller, and in an alloy it also counts how the atoms share the space.", "Our own script averages the atoms' charges, and gives any maximum of the density on a bond between two like atoms of a non-metal or metalloid to those atoms.", "The remaining notes are on the crystal's structure and ground state.", "r²SCAN+U can choose the wrong magnetic order, or give one to a crystal that really has none.", "Where Cu is beyond divalent, the gap and the moments can be false: r²SCAN with a U gave both to LaCuO₃, whose films are paramagnetic metals (Wang et al., arXiv:2504.07369, 2025).", "With a U, an order of the d orbitals can distort a crystal far more than it really does."], "caution": "The crystal's structure or ground state is in some doubt; see the notes after the results.", "structure": {"cell": {"a": 10.17, "b": 5.959, "c": 7.255, "beta": 91.62}, "sites": [["K", "2a", 0, 0, 0], ["K", "4i", 0.3374, 0, 0.3338], ["Cu", "2c", 0, 0, 0.5], ["Pd", "4i", 0.3286, 0, 0.8252], ["F", "2b", 0, 0.5, 0], ["F", "4e", 0.25, 0.25, 0], ["F", "4i", 0.1418, 0, 0.6732], ["F", "8j", 0.0933, 0.2449, 0.3487]], "relaxed_in": "r²SCAN+U (U = 3 eV on Cu)", "starting_structure": "a calculated one from the Alexandria database"}, "values": {"mean_charges_e": {"K": 0.91, "Cu": 1.43, "Pd": 1.29, "F": -0.75}, "mean_basin_volumes_Å3": {"K": 19.0, "Cu": 8.5, "Pd": 14.0, "F": 14.0}}, "ground_state": {"method": "r²SCAN+U", "program": "our DFT code", "energy_above_hull_meV_per_atom": 16, "magnetic_order": "antiferromagnetic"}, "notes_on_the_results": {"notes": ["The remaining notes are on the crystal's structure and ground state.", "The crystal's relaxation began in space group P-3m1 with 15 atoms in the primitive cell, and didn't keep that symmetry.", "The crystal has moments on Pd, which has no U, and in our tests on such compounds the gap in r²SCAN+U was typically a third of HSE06's."]}, "run_times": {"this_property": ["Our DFT code, r²SCAN+U single point with Bader charges (30 atoms, 96 k-points, spin-polarised): 56 s on 16 vCPUs (Intel Xeon)."]}}